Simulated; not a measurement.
{"formula": "Ba3WN3", "space_group": "P6_3/m", "property": "electric field gradients and quadrupole couplings", "method": {"name": "r²SCAN+rVV10", "program": "dft", "known_error": "These runs use's own PAW data, which differ from the ground state's."}, "notes": ["The gradients are for atoms at rest. Vzz is the tensor's principal value of largest size. A coupling is the size of eQVzz/h, for the isotope's tabulated quadrupole moment Q (Stone, IAEA, INDC(NDS)-0833, 2021).", "Spin–orbit coupling is left out, which can move the gradients at and beside W. In our tests it moved some heavy elements' by next to nothing, and Bi's in Bi₂Se₃ by over half.", "We haven't compared a gradient at W with measurement, so the known error doesn't cover it."], "caution": "Some of these results are doubtful; see the notes after them.", "structure": {"cell": {"a": 8.338, "c": 5.598}, "sites": [["Ba", "6h", 0.356, 0.0947, 0.25], ["W", "2c", "1/3", "2/3", 0.25], ["N", "6h", 0.1229, 0.6882, 0.25]], "relaxed_in": "r²SCAN+rVV10", "starting_structure": "a calculated one from the Materials Project"}, "values": {"sites": {"Ba": {"Vzz_1e21_V_per_m2": 7.59, "asymmetry": 0.27, "isotope": "137Ba", "quadrupole_coupling_size_MHz": 43.3, "highest_NQR_line_MHz": 21.9}, "W": {"Vzz_1e21_V_per_m2": 75.0, "asymmetry": 0.0}, "N": {"Vzz_1e21_V_per_m2": 4.58, "asymmetry": 0.88, "Vzz_axis": "along c", "isotope": "14N", "quadrupole_coupling_size_MHz": 2.26, "highest_NQR_line_MHz": 2.19}}}, "ground_state": {"method": "r²SCAN+rVV10", "program": "dft", "energy_above_hull_meV_per_atom": 31, "magnetic_order": "none"}, "notes_on_the_results": {"notes": ["By Löwdin's projections in the DFT code, N's p orbital along the axis of Vzz holds 1.26 electrons, and the two across it 1.43 each on average. These counts move charge from anions to cations, so they compare only between sites with like neighbours, and to about 0.03 electron. In our tests an imbalance of under 0.2 electron followed the gradient poorly.", "At Ba and W, a coarser mesh of k-points may change the gradient by up to a quarter, or by 0.04 × 10²¹ V/m² where it is small.", "Where the asymmetry is near 1, Vzz's sign and axis say little.", "The remaining notes are on the crystal's structure and ground state.", "The ground state's bands, in r²SCAN+rVV10, touch or overlap only slightly, and that functional can close a real gap."]}, "run_times": {"this_property": ["r²SCAN+rVV10 single point with electric field gradients (14 atoms, 768 k-points): 59 s on 4 vCPUs (Intel Xeon).", "r²SCAN+rVV10 single point with electric field gradients on a coarser k-mesh as a check (14 atoms, 324 k-points): 45 s on 4 vCPUs (Intel Xeon).", "r²SCAN+rVV10 single point (14 atoms, 324 k-points): 15 s on 16 vCPUs (AMD EPYC).", "Together these used 11 vCPU-minutes."]}}